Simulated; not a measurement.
{"formula": "PtGa2", "space_group": "Fm-3m", "property": "optical response and colour of a metal", "method": {"name": "r²SCAN", "program": "dft", "known_error": "In our tests on 21 metals, its reflectance near 633 nm missed the measured one by 4 percentage points in the median, but by 19 to 28 in copper, TiN and AuAl₂, and in an earlier test by 38 in VN."}, "notes": ["The spectrum is that of independent particles, without local fields or spin–orbit coupling. The free electrons' damping isn't calculated, but taken as 0.1 eV. The transitions between bands are smeared by 0.1 eV, and their lifetimes, which would smooth peaks and dips, are left out.", "A reflectance is a flat surface's at normal incidence, and the colour is that of its mirror reflection in daylight. They and ε are means over polarisations. The film is free-standing and has that mean ε, and the sunlight is AM1.5G. The sphere is far smaller than the wavelength, and a value for a range is a mean over photon energy. The dip is the lowest clear local minimum from 390 to 750 nm, and its place is only rough.", "The lowest plasmon is taken as the first energy at which ε₁ rises through zero with an ε₂ under 2, or under 5 if that zero is sharp. The strongest peak of energy loss can lie far higher. Over 8 eV ε₁ often grazes zero, so the plasmon can be many eV wide, and another zero could have counted. Its energy hasn't been tested against measurement."], "structure": {"cell": {"a": 5.935}, "sites": [["Pt", "4a", 0, 0, 0], ["Ga", "8c", 0.25, 0.25, 0.25]], "relaxed_in": "r²SCAN", "starting_structure": "a measured one from the Crystallography Open Database"}, "values": {"unscreened_plasma_energy_of_free_electrons_eV": 8.47, "lowest_plasmon_eV": 14.85, "interband_onset_eV": null, "reflectance_percent": {"450 nm": 36, "550 nm": 74, "633 nm": 84, "650 nm": 85}, "permittivity_at_633_nm": {"ε1": -15, "ε2": 5.7}, "dip_in_reflectance": {"wavelength_nm": 420, "reflectance_percent": 31}, "interband_ε2": {"0.5 eV": 28, "0.75 eV": 29, "1 eV": 22, "1.25 eV": 15, "1.5 eV": 8.4, "2 eV": 4.6, "3 eV": 6.3, "5 eV": 3.7}, "plasmonic_quality_−ε1/ε2_at_633_nm": 2.6, "colour_CIELAB": {"L*": 89, "a*": -3, "b*": 32, "C*": 32}, "sunlight_absorbed_by_an_opaque_piece_percent": 22, "daylight_through_a_10_nm_film_percent": 50, "absorption_of_a_small_sphere_in_water_um2_per_um3": {"400 to 700 nm": 31, "700 to 1350 nm": 1.6}, "mean_interband_ε2_from_800_to_2500_nm": 21}, "ground_state": {"method": "r²SCAN", "program": "dft", "energy_above_hull_meV_per_atom": 0, "magnetic_order": "none"}, "notes_on_the_results": {"notes": ["The mean ε₁ first rises through zero at 2.85 eV, but with an ε₂ of 5.6 that is too damped to count as a plasmon. The lowest zero that is sharp, or has little loss, is the plasmon at 14.85 eV.", "Up to 8 eV, the mean ε₂ of the transitions between bands has local peaks of 29 at 0.6 eV and 13 at 3.8 eV. It is already over 1 at 0.3 eV, the lowest energy that is looked at, so no onset is given. A clear window, in which it stays under 1 just above the plasmon, is looked for only where the plasmon lies under 5 eV.", "Between 0.5 and 5 eV, a small sphere of it in water absorbs with its most prominent peak at 4.96 eV, where its cross-section for each volume is 136 μm² per μm³ and ε is −2.9 + 3.8i. The sphere's plasmon needs ε₁ near −3.5 and a small ε₂."]}, "run_times": {"this_property": ["r²SCAN single point with independent-particle optics (3 atoms, 11×11×11 k-mesh, 22 empty bands): 76 s on 4 vCPUs (Intel Xeon)."]}}